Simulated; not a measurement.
{"formula": "Cd3P2", "space_group": "P4_2/nmc", "property": "relaxed structure and ground state", "method": {"name": "PBE", "program": "dft", "in_general": "The crystal is relaxed with density functional theory in a plane-wave PAW code, using PBE, a GGA functional, with spin. DFT starts from a learned potential's guess (PET-MAD or PET-OMat) where that lies near the starting structure, and from the starting structure too where the guess goes far. A few collinear magnetic orders are tried wherever a moment survives, and the relaxation keeps the starting symmetry unless such an order lowers it. All this is at 0 K, for perfectly ordered crystals, without zero-point energy, spin–orbit coupling, a Hubbard U or long-range dispersion forces.", "caveats": ["This is the tetragonal Cd₃P₂, of the Zn₃P₂ type. It has also been described as cubic."]}, "values": {"volume_Å3_per_atom": 24.45, "density_g_per_cm3": 5.42, "formation_energy_eV_per_atom": -0.082, "band_gap_eV": 0.0, "magnetic_order": "none"}, "structure": {"origin_choice": 2, "cell": {"a": 8.861, "c": 12.459}, "sites": [["Cd", "8g", 0.25, 0.0401, 0.1336], ["Cd", "8g", 0.25, 0.5062, 0.4008], ["Cd", "8g", 0.25, 0.5363, 0.8513], ["P", "4c", 0.75, 0.25, 0.0071], ["P", "4d", 0.25, 0.25, 0.4917], ["P", "8f", 0.0073, 0.9927, 0.25]], "relaxed_in": "PBE", "starting_structure": "a calculated one from the Materials Project", "before_relaxation": {"space_group": "P4_2/nmc", "origin_choice": 2, "cell": {"a": 8.803, "c": 12.35}, "sites": [["Cd", "8g", 0.25, 0.0389, 0.1323], ["Cd", "8g", 0.25, 0.5069, 0.4002], ["Cd", "8g", 0.25, 0.5353, 0.8505], ["P", "4c", 0.75, 0.25, 0.0078], ["P", "4d", 0.25, 0.25, 0.4909], ["P", "8f", 0.0075, 0.9925, 0.25]]}}, "notes_on_the_results": {"notes": ["Relaxed Cd₃P₂: space group P4_2/nmc, 40 atoms in the primitive cell, 24.45 Å³ per atom, 5.42 g/cm³", "Neighbours: Cd1 has 4 P (1 at 2.57, 2 at 2.63 and 1 at 3.11 Å) [CdP₄ tetrahedron, uneven bonds, angles 100 to 120°]. Cd2 has 4 P (1 at 2.53, 1 at 2.54 and 2 at 2.86 Å, the nearest two 122° apart) [CdP₄ tetrahedron, uneven bonds, angles 98 to 122°]. Cd3 has 4 P (1 at 2.59, 2 at 2.63 and 1 at 3.08 Å) [CdP₄ tetrahedron, uneven bonds, angles 99 to 120°]. P1 has 6 Cd (2 at 2.53, 2 at 2.59 and 2 at 3.11 Å). P2 has 6 Cd (2 at 2.54, 2 at 2.57 and 2 at 3.08 Å). P3 has 6 Cd (4 at 2.63 and 2 at 2.86 Å). The shortest Cd–Cd distance is 3.35 Å.", "Formation energy: −0.082 eV per atom, from hcp Cd (space group P6_3/mmc) and black P (space group Cmce; measured enthalpies usually start from red P or else from white P, which lies higher).", "Magnetism: no moments. No lower state came from starting with parallel spins.", "Band gap (PBE): none, or under 0.05 eV, as the valence and conduction bands touch or nearly do. They are at most 0.01 eV apart, and the search goes no further. The density of states at the Fermi level, averaged over about 0.1 eV, is under 0.02 per eV per atom."]}, "run_times": {"this_calculation": ["The learned potential PET-MAD, first guess at the structure, which DFT may not use (40 atoms): 13 s on 4 vCPUs (AMD EPYC).", "PBE single point, 2 runs (40 atoms): 19 s (36 k-points, light settings) and 83 s (18 k-points, spin-polarised) on 4 vCPUs (AMD EPYC).", "PBE single point, 3 runs (40 atoms): from 12 s (36 k-points, spin-polarised, light settings) to 25 s (96 k-points) on 16 vCPUs, summing to 60 s.", "PBE relaxation (40 atoms, 36 k-points, 5 steps): 16 s on 16 vCPUs (AMD EPYC).", "PBE single point with band energies, 2 runs (40 atoms, 64 k-points): 22 s (bands at 4 k-points) and 34 s (bands at 45 k-points) on 16 vCPUs (AMD EPYC).", "Together these used 43 vCPU-minutes."]}}